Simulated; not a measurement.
{"material": "Be₅Au on BAs(110)", "family": "metallic compounds on III–V and II–VI semiconductors", "design": {"semiconductor": "BAs", "face": "(110)", "contact": "Be5Au"}, "name": "Be₅Au on BAs(110)", "semiconductor": "BAs", "semiconductor_face": "(110)", "contact": "Be5Au", "contact_structure": "relaxed from COD 1510596", "contact_space_group": "F-43m", "spin": "none, so any magnetic order is left out", "terminating_element": null, "segregated_element": null, "method": "Periodic cells of alternating semiconductor and contact, each with two interfaces and its own orientation of the contact, which takes the strain. The learned potential PET-MAD chose each cell's endings and arrangement. Our DFT code then relaxed all but the semiconductor's middle in r²SCAN (PAW, 480 eV). A barrier joins r²SCAN's Fermi level to the bulk's HSE06 band edges through the electrostatic potential in that middle, with spin–orbit coupling in the valence edge. It and the interface energy are means of the cell's two interfaces. The interface energy is against the bulk semiconductor and the strained contact, whose strain energy is the learned potential's, at the chemical potentials given, which are in the middle of any range that is left free, and against the pure element for any added atoms. That with no reservoir has each cell at the potentials that favour it least, of those that the two crystals allow. A relaxation has settled once its forces are under 0.12 eV/Å and the next step promises under 0.03 eV, or once they are under 0.35 eV/Å and two steps have gained under 0.03 eV.", "check_against_measurements": {"summary": "This method failed its comparison with measurements on such contacts. Against 47 published barriers of cleanly laid contacts on III–V crystals, nearly all pure metals and two on an antimony-covered face, it was 0.30 eV off (root mean square), and 0.19 eV too low on average. The difference between two contacts on one crystal was 0.22 eV off, which is worse than the 0.17 eV of predicting none, though the difference between two semiconductors under one metal did beat that. These compounds, the ordered alloys and interface energies are unchecked. So these values are this method's, and aren't known to be a real contact's.", "properties": {}}, "notes": ["arsenic's chemical potential is against its layers as r²SCAN relaxed them, which lie much further apart than in grey arsenic", "every interface is clean and at 0 K; the search lets the outer 3 to 4 Å of each crystal mix, which for a reactive metal can take up most or all of the contact, as that may be only 11 Å thick", "the search is short and can miss the lowest arrangement, and the barriers have no image lowering or band bending", "the k-mesh is shifted to leave out the zone's centre, so states at a band's very edge aren't sampled; a negative barrier means that the Fermi level lies in the band, and its size is rough", "VASP supplied the band edges' small steps from the k-mesh to the true extrema, and the spin–orbit shift"], "caution": "Some of these results are doubtful; see the notes after them.", "electron_barrier_eV": 1.63, "hole_barrier_eV": 0.13, "hse06_band_gap_eV": 1.76, "interface_energy_J_per_m2": 1.18, "interface_energy_with_no_reservoir_J_per_m2": 1.28, "values_are": "means over the cells", "cells_without_a_result": 0, "barrier_standard_error_eV": 0.1, "barrier_standard_error_is": "from the 0.14 eV by which such a contact's cells usually scatter", "chemical_potentials_against_the_elements_eV": {"B": -0.1, "As": -0.1, "Be": -0.05, "Au": -0.27}, "cells": [{"contact_face": "(110)", "contact_strains_percent": [-3.9, -3.9], "area_angstrom2": 48.6, "formula": "As39Au14B34Be66", "electron_barrier_eV": 1.69, "hole_barrier_eV": 0.07, "interface_energy_J_per_m2": 1.06, "rough_electron_barriers_at_the_semiconductors_upper_and_lower_faces_from_the_field_in_its_middle_eV": [1.8, 1.59], "k_mesh": [4, 4, 1], "largest_force_eV_per_angstrom": 0.079, "relaxation_settled": true, "thickest_mixed_layer_angstrom": 0.3, "contact_atoms": 80, "contact_atoms_over_3.6_angstrom_from_the_semiconductors": 56, "structure_from_the_learned_potential": {"lattice_angstrom": [[3.384, 4.786, 0.0], [-6.769, 4.786, 0.0], [0.125, 2.846, 36.889]], "species": ["Be", "Be", "Be", "Be", "Be", "Be", "Au", "Be", "Be", "Au", "Be", "Be", "Be", "Be", "Be", "Au", "Au", "Be", "Be", "Be", "As", "Be", "Be", "As", "B", "As", "As", "B", "As", "B", "As", "B", "As", "B", "As", "B", "B", "As", "B", "As", "B", "As", "B", "As", "B", "As", "B", "As", "B", "As", "B", "As", "B", "As", "B", "As", "B", "As", "B", "As", "B", "As", "B", "As", "B", "As", "B", "As", "B", "As", "B", "As", "B", "As", "B", "As", "B", "As", "B", "As", "B", "As", "B", "As", "B", "As", "As", "B", "B", "As", "B", "As", "As", "As", "Be", "As", "Be", "Be", "Be", "Be", "Au", "Au", "Be", "Be", "Be", "Be", "Be", "Au", "Be", "Be", "Au", "Be", "Be", "Be", "Be", "Be", "Be", "Be", "Be", "Be", "Be", "Au", "Au", "Be", "Be", "Be", "Be", "Be", "Be", "Be", "Be", "Be", "Be", "Au", "Au", "Be", "Be", "Be", "Be", "Be", "Be", "Be", "Be", "Be", "Be", "Au", "Au", "Be", "Be", "Be", "Be", "Be", "Be"], "cartesian_positions_angstrom": [[-1.417, 4.39, -15.214], [-4.828, 6.778, -15.171], [0.675, 3.736, -14.167], [-3.105, 3.802, -14.15], [-4.83, 4.983, -14.113], [-1.424, 2.601, -14.096], [-0.163, 6.156, -14.075], [0.246, 1.359, -14.043], [-2.671, 6.208, -14.023], [-3.58, 8.547, -14.019], [-1.407, 7.937, -13.029], [-1.33, 4.406, -13.02], [-4.834, 6.821, -12.941], [1.832, 5.52, -12.814], [-2.634, 2.82, -12.194], [-3.566, 5.01, -12.106], [-0.191, 2.503, -11.978], [-6.058, 5.002, -11.955], [-3.004, 7.246, -11.752], [-1.268, 6.065, -11.608], [0.209, 4.596, -10.594], [-5.018, 7.052, -10.552], [-1.873, 1.796, -10.464], [-3.358, 8.592, -10.138], [-1.763, 7.262, -10.096], [-3.401, 3.503, -10.079], [-5.074, 6.001, -8.535], [-0.009, 4.865, -8.479], [-1.733, 6.018, -8.449], [-3.37, 4.779, -8.42], [-1.656, 1.215, -8.393], [0.016, 0.02, -8.351], [0.002, 3.59, -6.833], [1.701, 2.39, -6.81], [-3.386, 3.587, -6.742], [-1.699, 7.179, -6.735], [-1.684, 2.419, -6.744], [-3.378, 8.36, -6.734], [-3.389, 4.792, -5.066], [-1.688, 5.975, -5.069], [-0.001, 0.001, -5.066], [-5.081, 5.993, -5.091], [0.008, 4.783, -5.103], [-1.686, 1.204, -5.072], [-1.692, 7.18, -3.384], [-3.384, 3.59, -3.384], [-5.077, 7.18, -3.384], [-3.384, 8.376, -3.384], [-1.692, 2.393, -3.384], [0.0, 3.59, -3.384], [-3.384, 4.786, -1.692], [-1.692, 5.983, -1.692], [-6.769, 4.786, -1.692], [-5.077, 5.983, -1.692], [0.0, 4.786, -1.692], [-1.692, 1.197, -1.692], [-1.692, 7.18, 0.0], [-3.384, 3.59, 0.0], [1.692, 2.393, 0.0], [-3.384, 8.376, 0.0], [-1.692, 2.393, 0.0], [0.0, 3.59, 0.0], [-3.384, 4.786, 1.692], [-1.692, 5.983, 1.692], [0.0, 0.0, 1.692], [-5.077, 5.983, 1.692], [0.0, 4.786, 1.692], [1.692, 5.983, 1.692], [-1.692, 7.18, 3.384], [-3.384, 3.59, 3.384], [-5.077, 7.18, 3.384], [-3.384, 8.376, 3.384], [-1.692, 2.393, 3.384], [0.0, 3.59, 3.384], [-3.384, 4.794, 5.07], [-1.692, 5.994, 5.088], [0.006, -0.002, 5.1], [-5.072, 5.99, 5.075], [-0.012, 4.777, 5.076], [-1.703, 1.182, 5.062], [-1.736, 2.38, 6.721], [-0.028, 3.544, 6.746], [1.702, 2.417, 6.749], [-3.381, 3.604, 6.755], [-1.669, 7.186, 6.797], [-3.372, 8.37, 6.819], [1.609, 5.969, 8.398], [-3.354, 4.838, 8.397], [-0.017, 0.103, 8.412], [-5.041, 6.033, 8.429], [-0.028, 4.711, 8.419], [-1.662, 6.021, 8.517], [-3.276, 3.889, 10.208], [-0.053, 3.471, 10.219], [-1.883, 2.136, 10.404], [-0.015, 0.131, 10.521], [-1.364, 6.995, 10.552], [-5.162, 6.579, 10.582], [-4.864, 4.304, 11.622], [-2.701, 5.349, 11.884], [-3.386, 7.653, 11.941], [-0.061, 5.455, 11.952], [0.971, 3.205, 12.137], [2.174, 5.005, 12.772], [-1.34, 3.511, 12.822], [-1.252, 7.206, 12.905], [-4.779, 6.038, 12.926], [-3.445, 4.198, 13.986], [-1.333, 5.398, 13.999], [0.414, 4.256, 14.007], [-0.047, 1.856, 14.035], [-5.934, 4.254, 13.987], [2.116, 3.084, 14.029], [0.78, 6.608, 14.009], [-2.997, 6.603, 14.047], [2.106, 4.872, 15.098], [-1.305, 7.214, 15.103], [-4.704, 6.027, 15.136], [-1.328, 3.613, 15.108], [0.826, 3.068, 16.17], [-2.571, 5.427, 16.164], [-0.045, 5.413, 16.206], [-3.429, 7.815, 16.217], [-4.689, 4.241, 16.214], [-1.3, 1.856, 16.229], [0.392, 0.664, 16.237], [-3.0, 3.044, 16.217], [-4.689, 6.029, 17.308], [-1.31, 3.639, 17.303], [2.075, 4.836, 17.322], [-1.31, 7.221, 17.316], [-2.572, 1.841, 18.399], [-5.961, 4.236, 18.399], [-3.43, 4.22, 18.402], [-0.05, 1.828, 18.416], [2.083, 3.048, 18.403], [-1.302, 5.439, 18.411], [0.389, 4.243, 18.407], [-2.994, 6.637, 18.409], [2.073, 4.832, 19.499], [-1.305, 7.228, 19.488], [-1.306, 3.633, 19.518], [-4.699, 6.03, 19.51], [-2.57, 5.438, 20.621], [0.807, 3.034, 20.643], [-3.436, 7.817, 20.582], [-0.05, 5.404, 20.602], [-1.306, 1.845, 20.615], [-4.684, 4.246, 20.588], [-2.992, 3.048, 20.595], [0.385, 0.652, 20.606], [-1.329, 3.6, 21.74], [-4.703, 6.025, 21.672]]}, "structure_relaxed_in_r2scan": {"lattice_angstrom": [[3.384, 4.786, 0.0], [-6.769, 4.786, 0.0], [0.141, 2.852, 36.879]], "species": ["Be", "Be", "Be", "Be", "Be", "Be", "Au", "Be", "Be", "Au", "Be", "Be", "Be", "Be", "Be", "Au", "Au", "Be", "Be", "Be", "As", "Be", "Be", "As", "B", "As", "As", "B", "As", "B", "As", "B", "As", "B", "As", "B", "B", "As", "B", "As", "B", "As", "B", "As", "B", "As", "B", "As", "B", "As", "B", "As", "B", "As", "B", "As", "B", "As", "B", "As", "B", "As", "B", "As", "B", "As", "B", "As", "B", "As", "B", "As", "B", "As", "B", "As", "B", "As", "B", "As", "B", "As", "B", "As", "B", "As", "As", "B", "B", "As", "B", "As", "As", "As", "Be", "As", "Be", "Be", "Be", "Be", "Au", "Au", "Be", "Be", "Be", "Be", "Be", "Au", "Be", "Be", "Au", "Be", "Be", "Be", "Be", "Be", "Be", "Be", "Be", "Be", "Be", "Au", "Au", "Be", "Be", "Be", "Be", "Be", "Be", "Be", "Be", "Be", "Be", "Au", "Au", "Be", "Be", "Be", "Be", "Be", "Be", "Be", "Be", "Be", "Be", "Au", "Au", "Be", "Be", "Be", "Be", "Be", "Be"], "cartesian_positions_angstrom": [[-1.419, 4.387, -15.191], [-4.835, 6.768, -15.157], [0.668, 3.727, -14.134], [-3.105, 3.805, -14.123], [-4.842, 4.978, -14.089], [-1.438, 2.597, -14.081], [-0.168, 6.172, -14.071], [0.237, 1.347, -14.021], [-2.691, 6.196, -14.024], [-3.592, 8.544, -14.026], [-1.415, 7.959, -12.989], [-1.316, 4.404, -12.983], [-4.829, 6.817, -12.93], [1.789, 5.513, -12.659], [-2.624, 2.809, -12.175], [-3.567, 5.012, -12.1], [-0.179, 2.488, -12.007], [-6.044, 5.005, -11.954], [-3.023, 7.239, -11.72], [-1.325, 6.058, -11.622], [0.199, 4.645, -10.693], [-5.009, 6.952, -10.56], [-1.782, 1.909, -10.422], [-3.381, 8.594, -10.147], [-1.767, 7.27, -10.106], [-3.402, 3.522, -10.07], [-5.068, 5.979, -8.517], [0.001, 4.87, -8.5], [-1.725, 6.012, -8.453], [-3.369, 4.785, -8.406], [-1.651, 1.213, -8.391], [0.01, 0.012, -8.344], [0.003, 3.592, -6.833], [1.692, 2.382, -6.797], [-3.381, 3.586, -6.74], [-1.697, 7.179, -6.739], [-1.682, 2.415, -6.735], [-3.386, 8.352, -6.732], [-3.388, 4.791, -5.065], [-1.686, 5.975, -5.069], [-0.002, -0.0, -5.065], [-5.083, 5.988, -5.086], [0.008, 4.783, -5.102], [-1.686, 1.202, -5.067], [-1.692, 7.18, -3.384], [-3.384, 3.59, -3.384], [-5.077, 7.18, -3.384], [-3.384, 8.376, -3.384], [-1.692, 2.393, -3.384], [0.0, 3.59, -3.384], [-3.384, 4.786, -1.692], [-1.692, 5.983, -1.692], [-6.769, 4.786, -1.692], [-5.077, 5.983, -1.692], [0.0, 4.786, -1.692], [-1.692, 1.197, -1.692], [-1.692, 7.18, 0.0], [-3.384, 3.59, 0.0], [1.692, 2.393, 0.0], [-3.384, 8.376, 0.0], [-1.692, 2.393, 0.0], [0.0, 3.59, 0.0], [-3.384, 4.786, 1.692], [-1.692, 5.983, 1.692], [0.0, 0.0, 1.692], [-5.077, 5.983, 1.692], [0.0, 4.786, 1.692], [1.692, 5.983, 1.692], [-1.692, 7.18, 3.384], [-3.384, 3.59, 3.384], [-5.077, 7.18, 3.384], [-3.384, 8.376, 3.384], [-1.692, 2.393, 3.384], [0.0, 3.59, 3.384], [-3.39, 4.798, 5.066], [-1.697, 5.993, 5.082], [0.002, 0.002, 5.091], [-5.077, 5.991, 5.071], [-0.017, 4.784, 5.072], [-1.705, 1.184, 5.059], [-1.739, 2.385, 6.715], [-0.032, 3.555, 6.745], [1.693, 2.428, 6.737], [-3.39, 3.607, 6.747], [-1.678, 7.186, 6.783], [-3.378, 8.374, 6.802], [1.61, 5.971, 8.385], [-3.374, 4.843, 8.395], [-0.017, 0.1, 8.408], [-5.047, 6.045, 8.41], [-0.033, 4.723, 8.422], [-1.672, 6.017, 8.504], [-3.283, 3.895, 10.193], [-0.083, 3.446, 10.219], [-1.943, 2.148, 10.37], [-0.013, 0.111, 10.517], [-1.355, 6.975, 10.545], [-5.169, 6.608, 10.566], [-4.874, 4.316, 11.593], [-2.666, 5.351, 11.894], [-3.384, 7.638, 11.957], [-0.035, 5.454, 11.955], [0.988, 3.206, 12.143], [2.209, 4.999, 12.768], [-1.313, 3.52, 12.802], [-1.227, 7.202, 12.869], [-4.778, 6.04, 12.918], [-3.435, 4.191, 13.996], [-1.314, 5.394, 13.981], [0.435, 4.258, 13.999], [-0.043, 1.865, 14.048], [-5.939, 4.256, 14.003], [2.124, 3.086, 14.037], [0.81, 6.615, 13.972], [-2.988, 6.593, 14.025], [2.117, 4.871, 15.09], [-1.298, 7.206, 15.091], [-4.696, 6.03, 15.135], [-1.307, 3.614, 15.11], [0.837, 3.053, 16.176], [-2.571, 5.413, 16.148], [-0.041, 5.423, 16.212], [-3.41, 7.812, 16.195], [-4.686, 4.236, 16.196], [-1.288, 1.85, 16.213], [0.4, 0.658, 16.234], [-2.992, 3.037, 16.2], [-4.682, 6.028, 17.319], [-1.307, 3.634, 17.31], [2.088, 4.829, 17.315], [-1.302, 7.22, 17.32], [-2.58, 1.836, 18.409], [-5.968, 4.227, 18.415], [-3.431, 4.212, 18.403], [-0.052, 1.818, 18.412], [2.089, 3.043, 18.397], [-1.3, 5.433, 18.421], [0.394, 4.23, 18.398], [-2.99, 6.631, 18.416], [2.078, 4.829, 19.499], [-1.299, 7.231, 19.492], [-1.299, 3.627, 19.518], [-4.693, 6.028, 19.505], [-2.566, 5.439, 20.667], [0.799, 3.029, 20.697], [-3.427, 7.823, 20.604], [-0.047, 5.406, 20.612], [-1.301, 1.84, 20.626], [-4.684, 4.244, 20.606], [-2.989, 3.042, 20.607], [0.388, 0.645, 20.617], [-1.325, 3.596, 21.75], [-4.685, 6.031, 21.679]]}}, {"contact_face": "(110)", "contact_strains_percent": [-3.9, -3.9], "area_angstrom2": 48.6, "formula": "As36Au12B32Be59", "electron_barrier_eV": 1.58, "hole_barrier_eV": 0.19, "interface_energy_J_per_m2": 1.3, "rough_electron_barriers_at_the_semiconductors_upper_and_lower_faces_from_the_field_in_its_middle_eV": [1.7, 1.45], "k_mesh": [4, 4, 1], "largest_force_eV_per_angstrom": 0.079, "relaxation_settled": true, "thickest_mixed_layer_angstrom": 0.4, "contact_atoms": 71, "contact_atoms_over_3.6_angstrom_from_the_semiconductors": 48, "structure_from_the_learned_potential": {"lattice_angstrom": [[3.384, 4.786, 0.0], [-6.769, 4.786, 0.0], [-1.81, 3.81, 33.712]], "species": ["Be", "Be", "Be", "Be", "Be", "Be", "Be", "Au", "Be", "Au", "Be", "Be", "Be", "Be", "Au", "Au", "Be", "Be", "Be", "Be", "Be", "Be", "As", "Be", "B", "As", "As", "As", "B", "As", "As", "B", "B", "B", "As", "B", "As", "B", "As", "B", "As", "B", "As", "B", "As", "B", "As", "B", "As", "B", "As", "B", "As", "B", "As", "B", "As", "B", "As", "B", "As", "B", "As", "B", "As", "B", "As", "B", "As", "B", "As", "B", "As", "B", "As", "As", "B", "As", "As", "B", "B", "B", "B", "As", "B", "As", "As", "As", "B", "As", "As", "Be", "Be", "Be", "Be", "Be", "Be", "Au", "Be", "Be", "Au", "Be", "Be", "Be", "Be", "Au", "Au", "Be", "Be", "Be", "Be", "Be", "Be", "Be", "Be", "Be", "Be", "Be", "Be", "Au", "Au", "Be", "Be", "Be", "Be", "Be", "Be", "Be", "Be", "Be", "Be", "Au", "Au", "Be", "Be", "Be", "Be", "Be", "Be"], "cartesian_positions_angstrom": [[-3.048, 7.902, -13.66], [0.333, 5.509, -13.652], [-1.762, 6.093, -12.61], [1.603, 3.702, -12.591], [-6.402, 4.922, -12.592], [-1.366, 1.337, -12.569], [-4.75, 3.698, -12.563], [-4.285, 6.106, -12.539], [-3.06, 2.495, -12.488], [-0.926, 3.718, -12.507], [-3.129, 7.891, -11.497], [0.33, 5.444, -11.479], [0.431, 1.964, -11.427], [-3.088, 4.291, -11.254], [2.495, 4.868, -10.637], [-1.097, 7.255, -10.518], [-5.174, 4.827, -10.419], [-1.945, 2.484, -10.371], [-1.256, 4.708, -10.125], [-3.265, 6.166, -10.05], [0.545, 3.592, -9.888], [-3.251, 4.209, -9.026], [-5.168, 6.596, -8.855], [0.107, 0.18, -8.485], [-0.1, 4.79, -8.435], [1.547, 6.059, -8.442], [-1.752, 6.031, -8.343], [-3.398, 3.586, -6.836], [1.718, 2.471, -6.798], [-3.348, 8.423, -6.773], [-0.024, 3.606, -6.755], [-1.699, 2.405, -6.702], [-1.707, 7.198, -6.657], [-3.391, 4.784, -5.107], [-1.693, 5.964, -5.04], [0.009, 0.006, -5.066], [-5.073, 5.993, -5.123], [0.0, 4.788, -5.057], [-1.689, 1.187, -5.056], [-1.692, 7.18, -3.384], [-3.384, 3.59, -3.384], [-5.077, 7.18, -3.384], [-3.384, 8.376, -3.384], [-1.692, 2.393, -3.384], [0.0, 3.59, -3.384], [-3.384, 4.786, -1.692], [-1.692, 5.983, -1.692], [-6.769, 4.786, -1.692], [-5.077, 5.983, -1.692], [0.0, 4.786, -1.692], [-1.692, 1.197, -1.692], [-1.692, 7.18, 0.0], [-3.384, 3.59, 0.0], [1.692, 2.393, 0.0], [-3.384, 8.376, 0.0], [-1.692, 2.393, 0.0], [0.0, 3.59, 0.0], [-3.384, 4.786, 1.692], [-1.692, 5.983, 1.692], [0.0, 0.0, 1.692], [-5.077, 5.983, 1.692], [0.0, 4.786, 1.692], [1.692, 5.983, 1.692], [-1.692, 7.18, 3.384], [-3.384, 3.59, 3.384], [-5.077, 7.18, 3.384], [-3.384, 8.376, 3.384], [-1.692, 2.393, 3.384], [0.0, 3.59, 3.384], [-3.384, 4.786, 5.084], [-1.69, 5.986, 5.084], [-0.002, 0.005, 5.05], [-5.077, 5.982, 5.072], [-0.005, 4.778, 5.086], [-1.7, 1.2, 5.088], [-3.382, 8.379, 6.717], [1.691, 2.407, 6.754], [-0.01, 3.572, 6.781], [-3.388, 3.596, 6.786], [-1.684, 7.179, 6.785], [-1.71, 2.386, 6.799], [-0.04, 0.063, 8.328], [-3.367, 4.838, 8.44], [-5.089, 5.998, 8.451], [0.001, 4.741, 8.466], [-1.653, 5.976, 8.495], [1.657, 5.988, 8.511], [-3.406, 8.413, 9.93], [1.596, 2.316, 10.161], [-0.038, 3.658, 10.269], [-3.289, 3.831, 10.292], [-1.664, 7.159, 10.338], [-1.761, 2.241, 10.53], [-5.157, 4.336, 11.357], [1.881, 3.558, 11.456], [-5.017, 6.349, 12.126], [-3.178, 5.018, 12.16], [0.813, 5.401, 12.287], [-3.705, 2.69, 12.52], [-0.188, 0.208, 12.558], [-2.751, 7.266, 12.659], [-4.893, 4.55, 13.447], [-1.38, 2.258, 13.391], [-1.358, 5.582, 13.421], [1.844, 3.316, 13.528], [0.632, 1.575, 14.548], [-2.712, 3.953, 14.482], [0.235, 6.324, 14.533], [-3.179, 8.695, 14.615], [-1.45, 7.498, 14.63], [1.921, 5.136, 14.562], [-3.626, 6.301, 14.687], [-0.168, 3.984, 14.653], [-1.447, 5.7, 15.658], [1.895, 3.345, 15.686], [-1.458, 2.163, 15.65], [-4.844, 4.555, 15.67], [-0.197, 0.343, 16.756], [-3.575, 2.733, 16.719], [-2.72, 7.537, 16.777], [0.664, 5.145, 16.783], [0.214, 2.731, 16.786], [-3.164, 5.124, 16.755], [-1.477, 3.925, 16.776], [-4.861, 6.321, 16.778], [-1.474, 2.138, 17.855], [-4.852, 4.534, 17.861], [1.92, 3.333, 17.893], [-1.468, 5.732, 17.875], [-3.577, 6.331, 18.994], [-0.197, 3.925, 18.992], [-2.728, 3.952, 18.956], [0.664, 1.559, 18.969], [-3.165, 8.71, 18.973], [0.218, 6.317, 18.96], [1.916, 5.118, 18.98], [-1.471, 7.517, 18.967], [1.939, 3.342, 20.101], [-1.46, 5.753, 20.062]]}, "structure_relaxed_in_r2scan": {"lattice_angstrom": [[3.384, 4.786, 0.0], [-6.769, 4.786, 0.0], [-1.796, 3.79, 33.741]], "species": ["Be", "Be", "Be", "Be", "Be", "Be", "Be", "Au", "Be", "Au", "Be", "Be", "Be", "Be", "Au", "Au", "Be", "Be", "Be", "Be", "Be", "Be", "As", "Be", "B", "As", "As", "As", "B", "As", "As", "B", "B", "B", "As", "B", "As", "B", "As", "B", "As", "B", "As", "B", "As", "B", "As", "B", "As", "B", "As", "B", "As", "B", "As", "B", "As", "B", "As", "B", "As", "B", "As", "B", "As", "B", "As", "B", "As", "B", "As", "B", "As", "B", "As", "As", "B", "As", "As", "B", "B", "B", "B", "As", "B", "As", "As", "As", "B", "As", "As", "Be", "Be", "Be", "Be", "Be", "Be", "Au", "Be", "Be", "Au", "Be", "Be", "Be", "Be", "Au", "Au", "Be", "Be", "Be", "Be", "Be", "Be", "Be", "Be", "Be", "Be", "Be", "Be", "Au", "Au", "Be", "Be", "Be", "Be", "Be", "Be", "Be", "Be", "Be", "Be", "Au", "Au", "Be", "Be", "Be", "Be", "Be", "Be"], "cartesian_positions_angstrom": [[-3.077, 7.914, -13.673], [0.334, 5.528, -13.679], [-1.786, 6.107, -12.593], [1.594, 3.713, -12.562], [-6.423, 4.939, -12.593], [-1.375, 1.361, -12.588], [-4.771, 3.712, -12.557], [-4.31, 6.131, -12.567], [-3.073, 2.506, -12.509], [-0.934, 3.743, -12.562], [-3.159, 7.9, -11.492], [0.321, 5.452, -11.505], [0.389, 1.978, -11.498], [-3.077, 4.297, -11.286], [2.469, 4.906, -10.636], [-1.099, 7.269, -10.521], [-5.224, 4.825, -10.475], [-1.927, 2.463, -10.416], [-1.267, 4.687, -10.113], [-3.229, 6.106, -10.019], [0.573, 3.614, -9.915], [-3.234, 4.065, -9.077], [-5.153, 6.612, -8.867], [0.118, 0.155, -8.494], [-0.103, 4.773, -8.437], [1.556, 6.039, -8.444], [-1.713, 6.061, -8.337], [-3.385, 3.584, -6.808], [1.71, 2.458, -6.782], [-3.348, 8.417, -6.761], [-0.025, 3.596, -6.747], [-1.694, 2.404, -6.691], [-1.698, 7.212, -6.637], [-3.388, 4.79, -5.092], [-1.691, 5.963, -5.038], [0.012, 0.006, -5.056], [-5.073, 5.992, -5.11], [0.001, 4.785, -5.055], [-1.685, 1.182, -5.056], [-1.692, 7.18, -3.384], [-3.384, 3.59, -3.384], [-5.077, 7.18, -3.384], [-3.384, 8.376, -3.384], [-1.692, 2.393, -3.384], [0.0, 3.59, -3.384], [-3.384, 4.786, -1.692], [-1.692, 5.983, -1.692], [-6.769, 4.786, -1.692], [-5.077, 5.983, -1.692], [0.0, 4.786, -1.692], [-1.692, 1.197, -1.692], [-1.692, 7.18, 0.0], [-3.384, 3.59, 0.0], [1.692, 2.393, 0.0], [-3.384, 8.376, 0.0], [-1.692, 2.393, 0.0], [0.0, 3.59, 0.0], [-3.384, 4.786, 1.692], [-1.692, 5.983, 1.692], [0.0, 0.0, 1.692], [-5.077, 5.983, 1.692], [0.0, 4.786, 1.692], [1.692, 5.983, 1.692], [-1.692, 7.18, 3.384], [-3.384, 3.59, 3.384], [-5.077, 7.18, 3.384], [-3.384, 8.376, 3.384], [-1.692, 2.393, 3.384], [0.0, 3.59, 3.384], [-3.388, 4.79, 5.078], [-1.693, 5.985, 5.084], [-0.008, 0.007, 5.052], [-5.079, 5.983, 5.073], [-0.008, 4.778, 5.087], [-1.706, 1.2, 5.087], [-3.388, 8.381, 6.721], [1.685, 2.409, 6.753], [-0.016, 3.574, 6.786], [-3.396, 3.596, 6.775], [-1.693, 7.182, 6.777], [-1.719, 2.391, 6.791], [-0.055, 0.079, 8.324], [-3.38, 4.839, 8.424], [-5.1, 5.996, 8.438], [-0.004, 4.751, 8.475], [-1.667, 5.975, 8.485], [1.646, 6.003, 8.506], [-3.393, 8.44, 9.935], [1.59, 2.292, 10.181], [-0.04, 3.645, 10.268], [-3.284, 3.813, 10.271], [-1.694, 7.163, 10.335], [-1.758, 2.225, 10.558], [-5.129, 4.31, 11.342], [1.879, 3.549, 11.447], [-4.971, 6.336, 12.094], [-3.185, 5.023, 12.141], [0.799, 5.337, 12.333], [-3.693, 2.646, 12.46], [-0.192, 0.184, 12.511], [-2.737, 7.291, 12.657], [-4.893, 4.549, 13.42], [-1.385, 2.23, 13.358], [-1.367, 5.601, 13.412], [1.873, 3.304, 13.524], [0.638, 1.582, 14.546], [-2.7, 3.946, 14.468], [0.247, 6.32, 14.494], [-3.163, 8.693, 14.603], [-1.435, 7.502, 14.614], [1.937, 5.133, 14.544], [-3.62, 6.299, 14.65], [-0.15, 3.99, 14.603], [-1.437, 5.702, 15.648], [1.912, 3.348, 15.678], [-1.458, 2.163, 15.628], [-4.834, 4.57, 15.651], [-0.186, 0.351, 16.734], [-3.57, 2.738, 16.695], [-2.706, 7.555, 16.767], [0.676, 5.143, 16.768], [0.223, 2.738, 16.784], [-3.151, 5.139, 16.743], [-1.468, 3.93, 16.763], [-4.846, 6.328, 16.767], [-1.46, 2.143, 17.856], [-4.843, 4.556, 17.866], [1.933, 3.332, 17.897], [-1.461, 5.732, 17.86], [-3.579, 6.321, 18.998], [-0.175, 3.952, 18.986], [-2.719, 3.939, 18.932], [0.655, 1.575, 18.983], [-3.152, 8.713, 18.968], [0.221, 6.322, 18.931], [1.918, 5.124, 18.974], [-1.463, 7.525, 18.934], [1.938, 3.352, 20.115], [-1.472, 5.74, 20.036]]}}], "notes_on_the_results": {"notes": ["in cells 1 and 2 the two interfaces together are rich in the semiconductor's anions, as the search could choose among a face's endings and add atoms; a real contact with fewer to draw on could have another barrier", "at hole barriers under 0.23 eV the Fermi level is inside r²SCAN's own valence band, whose holes may hold the barrier up", "the search could add or remove atoms at the chemical potentials given, as if from a reservoir, and the interface energy includes what that gained; had the two crystals been their only source, with pure elements left over, the same cells would give 1.28 J/m², or less if those elements reacted in turn"]}, "run_times": ["structure search with the learned potential PET-MAD, 2 runs (139 to 153 atoms): 944 to 1,032 s each on 16 vCPUs (AMD EPYC).", "r²SCAN relaxation in our DFT code, 2 runs (139 to 153 atoms): 96 to 153 s each on 16 vCPUs (AMD EPYC, Intel Xeon).", "r²SCAN single point in our DFT code (153 atoms): 698 s on 16 vCPUs (Intel Xeon).", "r²SCAN single point in our DFT code (139 atoms): 123 s on 16 vCPUs (Intel Xeon)."]}